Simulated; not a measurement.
{"material": "P4/mmm TaRu(101) on Pm-3m Ti₃InN(100)", "family": "joints between two conductors", "design": {"substrate": "Ti3InN", "film": "TaRu", "fit": 1}, "method": "One abrupt interface between two stoichiometric slabs in vacuum, at 0 K, with the film strained to the substrate. Indices are on the axes of each space group's standard setting. Each crystal was relaxed beforehand in r²SCAN+rVV10 in VASP. The learned potential PET-MAD ranked its faces and endings, and with D3 chose the arrangement, and but for magnetic metals and some other magnets set the film's thinning and inner displacements and each slab's far face, which DFT holds as they are. r²SCAN+rVV10 in our DFT code (PAW, 480 eV, dipole correction) relaxed up to 6 Å on each side of the interface, and the same atoms of each slab alone, for up to three pairs of endings. The values are those of the pair with the highest work of separation less the cost of its two cuts, which is the potential's less what the bare slabs gain in DFT.", "check_against_measurements": {"summary": "The works were compared with published values for 30 pairs. The 6 pairs of solid elements, whose values rest on estimated surface energies, were 0.27 J/m² off (root mean square), but the 24 of a metal on a carbide, nitride or boride, mostly measured as liquid drops and then raised by 28% (the median by which the solid metals' calculated surface energies exceed their liquids' measured surface tensions), were 1.3 J/m² too high on average, and their differences hardly beat predicting none (1.15 against 1.26 J/m²). The work functions of 41 faces, nearly all of elements, were 0.31 eV off, and 0.11 eV too low on average. Works between other compounds, and the distance, are unchecked. About a fifth of the library was added after this comparison: most of its magnets, ordered alloys and semimetals, every crystal of over 24 atoms, and those with Pr, Nd or a noble gas.", "properties": {"work of separation": {"bar": "missed, with an error in a change of 1.18 J/m², against a bar of 0.45 and 1.44 for predicting no change", "least_change_taken_as_resolved": "1.45 J/m²"}, "contact potential": {"bar": "missed, with an error in a change of 0.41 eV, against a bar of 0.30 and 0.82 for predicting no change", "least_change_taken_as_resolved": "0.45 eV"}}}, "warnings": ["Nothing tests how far the two crystals would react in time, or whether this interface could be grown. Other faces, endings or oxygen contents can give very different values."], "substrate": {"formula": "Ti3InN", "space_group": "Pm-3m", "lattice_lengths_A": [4.179, 4.179, 4.179], "face": "(100)", "cells_in_the_ending": 1, "outer_planes_before_relaxing": "Ti₂N, TiIn at 2.1 Å", "on_the_relaxed_bare_face": "each element's outermost atom lies at a depth of 0.0 Å for N, 0.3 Å for Ti and 2.2 Å for In", "bare_work_function_eV": 3.64}, "film": {"formula": "TaRu", "space_group": "P4/mmm", "lattice_lengths_A": [3.042, 3.042, 3.378], "face": "(101)", "cells_in_the_ending": 1, "outer_planes_before_relaxing": "TaRu, TaRu at 2.3 Å", "on_the_relaxed_bare_face": "each element's outermost atom lies at a depth of 0.0 Å for Ta and 0.2 Å for Ru", "note": "The lattice lengths are the unstrained crystal's, and the bare levels the strained film's.", "bare_work_function_eV": 4.72}, "fit": "4 cells of TaRu(101) on 3 of Ti₃InN(100), with [010] along [011], in 52.4 Å² and 93 atoms; the film is strained by −2.5% and −2.9% in the plane and +3.0% along its normal", "values": {"work_of_separation_J_per_m2": 4.13, "shortest_distance_across_A": 2.13, "contact_potential_eV": 1.08}, "standard_errors": {}, "definitions": {"work_of_separation_J_per_m2": "The energy to part the interface into two relaxed slabs, with the film still strained.", "shortest_distance_across_A": "The shortest distance between an atom of the substrate and one of the film.", "contact_potential_eV": "The film's work function less the substrate's, on the bare faces that join."}, "search": ["the learned potential PET-MAD, with D3's dispersion, relaxed 32 placings of 2 pairs of endings, and has a work of separation of 4.93 J/m² for this one", "Ti₃InN ends, before relaxing and in one cell of its face, in Ti₂N, TiIn at 2.1 Å", "TaRu ends, before relaxing and in one cell of its face, in TaRu, TaRu at 2.3 Å"], "other_endings": ["in the same DFT with Ti₃InN ending in TiIn, Ti₂N at 2.1 Å, which ranks 0.78 J/m² behind: contact potential +0.40 eV and work of separation 3.31 J/m², with a bare work function of 4.33 eV for Ti₃InN and Ru–Ti nearest across (its joined cell's furthest atom, of Ru, moved 0.36 Å)"], "bonding": "shortest distance across 2.13 Å (Ta–N, the film's atom first); contacts within 1.17 times their covalent radii and 0.7 Å of both atoms' shortest: Ta–N 3.8 per nm² at 2.13 Å, Ru–Ti 11.5 per nm² at 2.50–2.91 Å, Ta–Ti 7.6 per nm² at 2.95–2.96 Å", "structure": {"cell_A": [[4.179, 4.179, 0.0], [-8.357, 4.179, 0.0], [0.0, 0.0, 38.4]], "symbols": "Ti In Ti Ti N Ti In Ti Ti N Ti In Ti Ti N Ti In Ti Ti N Ti In Ti Ti N Ti In Ti Ti N Ti In Ti Ti N Ti In Ti Ti N Ti In Ti Ti N Ta Ru Ta Ru Ta Ru Ta Ru Ta Ru Ta Ru Ta Ru Ta Ru Ta Ru Ta Ru Ta Ru Ta Ru Ta Ru Ta Ru Ta Ru Ta Ru Ta Ru Ta Ru Ta Ru Ta Ru Ta Ru Ta Ru Ta Ru Ta Ru", "substrate_atoms": 45, "positions_from_the_learned_potential_A": [[-2.09, 6.27, 7.07], [-4.18, 4.18, 6.88], [-4.18, 6.27, 9.0], [-2.09, 4.18, 9.0], [-2.09, 6.27, 9.12], [-2.09, 6.27, 11.16], [-4.18, 4.18, 11.15], [-4.2, 6.28, 13.23], [-2.07, 4.16, 13.23], [-2.09, 6.27, 13.13], [-2.09, 6.27, 15.11], [-4.18, 4.18, 15.28], [-4.09, 6.26, 17.41], [-2.1, 4.27, 17.43], [-2.09, 6.27, 17.07], [2.09, 2.09, 7.07], [-4.18, 8.35, 6.88], [-0.0, 2.09, 9.0], [-6.27, 4.18, 9.0], [2.09, 2.09, 9.12], [-6.26, 6.27, 11.16], [0.0, 0.0, 11.15], [-0.0, 2.09, 13.25], [-6.28, 4.2, 13.23], [2.07, 2.1, 13.27], [2.06, 2.12, 15.37], [-0.02, 0.02, 15.36], [0.0, 2.09, 17.76], [-6.26, 4.1, 17.41], [-6.21, 6.21, 17.47], [-2.09, 2.09, 7.07], [-0.0, 4.18, 6.88], [-0.0, 6.27, 9.0], [2.09, 4.18, 9.0], [-2.09, 2.09, 9.12], [-2.09, 2.09, 11.16], [0.0, 4.18, 11.15], [0.02, 6.25, 13.23], [2.09, 4.18, 13.25], [-2.08, 2.08, 13.28], [-2.06, 2.06, 15.38], [0.02, 4.16, 15.36], [-0.09, 6.27, 17.42], [2.1, 4.18, 17.76], [-2.15, 2.15, 17.47], [1.62, 2.57, 31.52], [-0.99, 3.08, 31.25], [0.04, 4.13, 29.14], [0.58, 1.51, 29.19], [1.48, 2.69, 26.82], [-1.13, 3.21, 26.82], [-0.5, 4.68, 24.53], [0.05, 2.04, 24.47], [1.05, 3.12, 22.31], [-1.58, 3.66, 22.16], [-0.47, 4.65, 19.76], [0.01, 2.08, 20.22], [-3.61, 3.61, 31.52], [-6.22, 4.12, 31.25], [-5.18, 5.18, 29.14], [-4.65, 2.55, 29.19], [-3.74, 3.74, 26.82], [-6.35, 4.26, 26.82], [-5.67, 5.66, 24.53], [-5.19, 3.09, 24.32], [-4.17, 4.17, 22.02], [-6.77, 4.69, 22.18], [-5.82, 5.82, 19.57], [-5.2, 3.14, 19.91], [-0.47, 0.48, 31.52], [1.1, 5.17, 31.25], [-2.05, 2.04, 29.14], [2.67, 3.6, 29.19], [-0.61, 0.6, 26.82], [0.96, 5.3, 26.82], [-2.59, 2.59, 24.54], [2.14, 4.12, 24.47], [-1.05, 1.04, 22.31], [0.51, 5.75, 22.16], [-2.52, 2.52, 19.58], [2.1, 4.17, 20.22], [-1.52, 5.7, 31.52], [-4.13, 6.21, 31.25], [-3.09, 7.27, 29.14], [-2.56, 4.64, 29.19], [-1.65, 5.83, 26.82], [-4.26, 6.35, 26.82], [-3.58, 7.75, 24.52], [-3.1, 5.18, 24.32], [-2.08, 6.26, 22.04], [-4.69, 6.77, 22.18], [-3.69, 7.87, 19.76], [-3.15, 5.2, 19.91]], "relaxed_positions_A": [[-2.09, 6.27, 7.07], [-4.18, 4.18, 6.88], [-4.18, 6.27, 9.0], [-2.09, 4.18, 9.0], [-2.09, 6.27, 9.12], [-2.09, 6.27, 11.16], [-4.18, 4.18, 11.15], [-4.2, 6.28, 13.24], [-2.08, 4.16, 13.24], [-2.09, 6.27, 13.18], [-2.09, 6.27, 15.18], [-4.17, 4.18, 15.32], [-4.1, 6.26, 17.39], [-2.1, 4.26, 17.4], [-2.08, 6.27, 17.22], [2.09, 2.09, 7.07], [-4.18, 8.35, 6.88], [-0.0, 2.09, 9.0], [-6.27, 4.18, 9.0], [2.09, 2.09, 9.12], [-6.26, 6.27, 11.16], [0.0, 0.0, 11.15], [0.0, 2.09, 13.28], [-6.27, 4.2, 13.24], [2.08, 2.1, 13.28], [2.03, 2.16, 15.41], [-0.01, 0.01, 15.39], [0.01, 2.09, 17.77], [-6.25, 4.1, 17.39], [-6.2, 6.21, 17.55], [-2.09, 2.09, 7.07], [-0.0, 4.18, 6.88], [-0.0, 6.27, 9.0], [2.09, 4.18, 9.0], [-2.09, 2.09, 9.12], [-2.09, 2.09, 11.16], [0.0, 4.18, 11.15], [0.02, 6.26, 13.24], [2.09, 4.18, 13.28], [-2.08, 2.08, 13.28], [-2.02, 2.03, 15.41], [0.01, 4.17, 15.4], [-0.07, 6.28, 17.4], [2.1, 4.18, 17.77], [-2.14, 2.15, 17.56], [1.56, 2.62, 31.58], [-1.05, 3.13, 31.31], [-0.01, 4.19, 29.2], [0.52, 1.57, 29.25], [1.42, 2.75, 26.88], [-1.19, 3.27, 26.88], [-0.51, 4.69, 24.6], [0.04, 2.05, 24.52], [1.06, 3.12, 22.36], [-1.57, 3.66, 22.23], [-0.47, 4.65, 19.84], [0.01, 2.08, 20.27], [-3.67, 3.67, 31.58], [-6.28, 4.18, 31.31], [-5.24, 5.23, 29.2], [-4.71, 2.61, 29.25], [-3.8, 3.79, 26.88], [-6.41, 4.31, 26.88], [-5.66, 5.67, 24.58], [-5.2, 3.11, 24.35], [-4.17, 4.17, 22.06], [-6.78, 4.69, 22.24], [-5.82, 5.83, 19.61], [-5.2, 3.14, 19.93], [-0.53, 0.53, 31.58], [1.04, 5.22, 31.31], [-2.1, 2.1, 29.2], [2.61, 3.66, 29.25], [-0.67, 0.66, 26.88], [0.9, 5.36, 26.88], [-2.6, 2.6, 24.6], [2.13, 4.13, 24.52], [-1.05, 1.05, 22.36], [0.52, 5.75, 22.23], [-2.51, 2.52, 19.62], [2.1, 4.17, 20.27], [-1.58, 5.76, 31.58], [-4.19, 6.27, 31.31], [-3.15, 7.32, 29.2], [-2.62, 4.7, 29.25], [-1.71, 5.88, 26.88], [-4.32, 6.4, 26.88], [-3.58, 7.76, 24.58], [-3.11, 5.2, 24.35], [-2.08, 6.26, 22.09], [-4.69, 6.78, 22.24], [-3.68, 7.87, 19.83], [-3.14, 5.21, 19.93]], "largest_force_eV_per_A": 0.039}, "run_times": ["structure search with the learned potential PET-MAD and D3 (93 atoms): 188 s on 16 vCPUs (AMD EPYC).", "r²SCAN+rVV10 relaxation of a slab in our DFT code, 5 runs (45 to 93 atoms): 48 to 1,231 s each on 16 vCPUs (AMD EPYC, Intel Xeon).", "r²SCAN+rVV10 single point of a slab in our DFT code, 5 runs (45 to 93 atoms): 29 to 211 s each on 16 vCPUs (AMD EPYC, Intel Xeon)."]}